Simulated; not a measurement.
{"formula": "Sr2SiO4", "space_group": "P2_1/c", "property": "lattice thermal conductivity", "of": {"temperature_K": 600}, "method": {"name": "the phonons' Boltzmann equation with three-phonon, four-phonon and isotope scattering, and wave-like tunnelling between branches, on forces from r²SCAN", "program": "The DFT code, phono3py 4.13 and FourPhonon 1.3, with our own scripts for the force constants", "known_error": "In our test of r²SCAN near 300 K on 7 crystals with such strongly damped phonons, it was typically a factor of 1.4 from the measured value, and mostly too low."}, "notes": ["The crystal is taken as perfectly ordered, and any mixing of its elements on one kind of site, as in a solid solution, would usually lower the conductivity, and greatly if their masses differ widely.", "The conductivity is a mean over directions, for the perfect lattice as it is at 0 K, whether or not that survives to this temperature.", "The force constants were fitted to the forces in 70 randomly displaced supercells, with Born charges found by perturbation theory with r²SCAN.", "The strongest bonds set the cubic forces' share, which says little of a loosely held atom.", "The carriers' medians are weighted by the heat that each mode carries, and that of the free path needn't be the product of the other two. These medians follow whichever modes still carry the heat, so more scattering can raise them.", "Branches are counted from the lowest at each wavevector.", "The phonons' mesh has 245 wavevectors, and a listed mode's share of the heat is that of all its equivalent wavevectors together. The modes nearest Γ also stand for the longer waves that the mesh misses, so their shares, and those of the lowest frequencies, depend on the mesh. The four-phonon rates are sampled at random, so the lifetime and share of a mode that is scattered mostly that way can be far off.", "Tunnelling between branches is in the conductivity, and is left out of the shares of the heat and of the medians. Tunnelling isn't calculated again for any figure in grains, with one isotope or without four-phonon scattering.", "The grains' walls are taken to scatter every phonon.", "Wavevectors q are in the reciprocal axes of the conventional cell.", "The remaining notes are on the crystal's structure and ground state.", "The gap in r²SCAN is typically 20 to 30% too narrow, by our tests."], "caution": "Some of these results are doubtful; see the notes after them.", "values": {"conductivity_W_per_m_K": 1.2, "conductivity_by_axis_W_per_m_K": {"a": 1.1, "b": 1.5, "c": 1.1}, "principal_conductivities_W_per_m_K": [1.0, 1.1, 1.5], "isotopically_pure_conductivity_W_per_m_K": 1.2, "conductivity_in_100_nm_grains_W_per_m_K": 1.1, "lattice_thermal_diffusivity_mm2_per_s": 0.45, "isochoric_heat_capacity_MJ_per_m3_K": 2.69, "heat_carriers": {"median_free_path_nm": 6.8, "median_speed_km_per_s": 2.8, "median_lifetime_ps": 2.1, "percent_of_heat_capacity_that_carries_half_the_heat": 0.48}, "frequency_below_which_heat_is_carried_cm-1": {"50%": 56, "90%": 368}, "percent_of_heat_by_frequency_cm-1": {"0 to 100": 71, "100 to 200": 11, "200 to 300": 7, "300 to 400": 1, "400 to 500": 1, "500 to 600": 3, "over 600": 5}, "percent_of_heat_by_branch": {"1": 20, "2": 26, "3": 19, "4": 2, "5": 2, "6": 1, "7 to 84": 31}, "modes_that_carry_the_most_heat": [{"branch": 1, "at": "q = (0, 1/7, 0)", "equivalent_wavevectors": 2, "frequency_cm-1": 22, "speed_km_per_s": 3.2, "lifetime_ps": 18, "percent_of_heat": 3.8}, {"branch": 3, "at": "q = (0, 1/7, 0)", "equivalent_wavevectors": 2, "frequency_cm-1": 44, "speed_km_per_s": 6.2, "lifetime_ps": 4.1, "percent_of_heat": 3.4}, {"branch": 2, "at": "q = (0, 0, 1/5)", "equivalent_wavevectors": 2, "frequency_cm-1": 22, "speed_km_per_s": 3.2, "lifetime_ps": 15, "percent_of_heat": 3.2}, {"branch": 3, "at": "q = (0, 0, 1/5)", "equivalent_wavevectors": 2, "frequency_cm-1": 40, "speed_km_per_s": 5.6, "lifetime_ps": 4.8, "percent_of_heat": 3.2}, {"branch": 3, "at": "q = (0, 1/7, 1/5)", "equivalent_wavevectors": 4, "frequency_cm-1": 56, "speed_km_per_s": 5.4, "lifetime_ps": 2.8, "percent_of_heat": 3.1}, {"branch": 2, "at": "q = (0, 1/7, 0)", "equivalent_wavevectors": 2, "frequency_cm-1": 24, "speed_km_per_s": 3.5, "lifetime_ps": 12, "percent_of_heat": 3.0}, {"branch": 2, "at": "q = (1/7, 0, −1/5)", "equivalent_wavevectors": 2, "frequency_cm-1": 30, "speed_km_per_s": 3.4, "lifetime_ps": 8.4, "percent_of_heat": 2.7}, {"branch": 3, "at": "q = (1/7, 1/7, 0)", "equivalent_wavevectors": 4, "frequency_cm-1": 63, "speed_km_per_s": 5.0, "lifetime_ps": 2.2, "percent_of_heat": 2.3}], "heat_capacity_weighted_anharmonic_linewidth_percent_of_frequency": 7.1, "that_linewidth_without_four_phonon_scattering_percent": 4.7, "cubic_forces_at_classical_thermal_displacements_percent_of_harmonic": 21, "four_phonon_percent_of_heat_carrying_phonons_scattering": 20, "tunnelling_percent_of_conductivity": 46}, "structure": {"cell": {"a": 5.672, "b": 7.089, "c": 11.007, "beta": 117.84}, "sites": [["Sr", "4e", 0.0296, 0.0004, 0.3026], ["Sr", "4e", 0.3135, 0.1579, 0.0767], ["Si", "4e", 0.3394, 0.7212, 0.0812], ["O", "4e", 0.155, 0.6773, 0.6411], ["O", "4e", 0.2428, 0.6817, 0.4291], ["O", "4e", 0.2908, 0.0042, 0.5699], ["O", "4e", 0.3459, 0.2307, 0.8222]], "relaxed_in": "r²SCAN", "starting_structure": "a calculated one from the Materials Project"}, "ground_state": {"method": "r²SCAN", "program": "dft", "energy_above_hull_meV_per_atom": 0, "magnetic_order": "none"}, "notes_on_the_results": {"notes": ["The direction of the lowest principal value lies 9° from the normal to a and b.", "The conductivity would be 17% higher without four-phonon scattering, and unchanged in the relaxation-time approximation.", "Our own correction for the longest sound waves, which phono3py's mesh samples poorly, gives 9% of the conductivity.", "At 600 K its phonons are strongly damped. Heat then also shifts their frequencies, which is left out, and can change the value by a third or more.", "A separate calculation of its harmonic spectrum, by frozen waves, found no imaginary mode at its own wavevectors."]}, "run_times": {"this_property": ["Drawing of randomly displaced supercells: 3 s on 4 vCPUs (AMD EPYC).", "r²SCAN single point, 70 runs: from 12 s (84 atoms, 3 k-points) to 3.7 min (140 atoms, 4 k-points) on 4 vCPUs, summing to 62 min.", "r²SCAN single point, 4 runs (140 atoms): from 3 s (4 k-points) to 3 s (6 k-points) on one H100 GPU, summing to 12 s.", "r²SCAN DFPT permittivity and Born charges with their ground state (28 atoms, 24 k-points, further k-points of its own for the field's response): 14 s on 16 vCPUs (AMD EPYC).", "phono3py and FourPhonon, phonon Boltzmann transport with three-phonon scattering and randomly sampled four-phonon processes, after a fit of force constants to given forces (28 atoms, 245 three-phonon q-points): 8.1 min on 16 vCPUs (Intel Xeon).", "Together these used 6.4 vCPU-hours and 12 s of an H100."]}}